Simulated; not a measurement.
{"formula": "Ag2InAlSe4", "space_group": "I-4", "property": "point defect", "of": {"defect": "Se vacancy"}, "method": {"name": "HSE06 supercell at one k-point, with the atoms held where r²SCAN+rVV10 left them after a search in PBEsol, and corrected for its size", "program": "VASP 6.6.1, with our DFT code for the band gap and the permittivities, and pydefect 0.10.1 for the correction", "known_error": "Seven anion vacancies' levels were 0.5 eV from measured ones on average."}, "notes": ["Charges from +2 to −2 were calculated, in a supercell of 48 atoms whose images lie 11.1 Å apart. There, at one mean-value k-point, away from Γ, VASP relaxed 13 defect structures with PBEsol, and then, with r²SCAN+rVV10, the best at each charge that the defect held. A relaxation stops, often at its first step in the second functional, once it is predicted to gain under 4 meV more in the first or 8 meV in the second, and that gain is counted. One that runs out of steps may have up to 50 meV left. The size correction (after Kumagai and Oba) uses a static permittivity of 9.6 to 9.7 by axis.", "VASP then ran HSE06 on six of the defect's structures and on the perfect cell, with the atoms held. Those are the states that were stable in r²SCAN or might become so, and the hybrid hasn't tested any other charge. The valence-band top is the perfect cell's highest level, moved by r²SCAN's step from its k-point to the true top, and the gap of 1.6 eV is HSE06's by our DFT code.", "Only the nearest neighbours are listed, so longer bonds may be left out.", "The remaining notes are on the crystal's structure and ground state.", "r²SCAN+rVV10 puts Cu's and Ag's filled d levels too high, so such a compound's gap is typically 0.6 to 1.1 eV too narrow, and can close."], "structure": {"cell": {"a": 6.051, "c": 11.316}, "sites": [["Ag", "2a", 0, 0, 0], ["Ag", "2c", 0, 0.5, 0.25], ["In", "2b", 0, 0, 0.5], ["Al", "2d", 0, 0.5, 0.75], ["Se", "8g", 0.2292, 0.2652, 0.632]], "relaxed_in": "r²SCAN+rVV10", "starting_structure": "a calculated one from the Materials Project"}, "values": {"host_band_gap_eV": 1.61, "stable_charges": [2, 0], "transition_levels": [{"charges": "+2/0", "above_valence_band_eV": 0.65, "below_conduction_band_eV": 0.96}]}, "ground_state": {"method": "r²SCAN+rVV10", "program": "our DFT code", "energy_above_hull_meV_per_atom": 1, "magnetic_order": "none"}, "notes_on_the_results": {"notes": ["As the Fermi level rises through the gap, the defect's charge goes from +2 to 0. (+2/0) lies 0.65 eV above the valence-band top and 0.96 eV below the conduction-band bottom. It takes more than one electron at once (negative U), and there the charge +1 lies 0.72 eV higher. No negative state was found to be stable in the gap (though the crossing (0/−1) lies only 0.02 eV inside the conduction band).", "Counting from the valence-band top, the study from r²SCAN+rVV10's energies, in the same gap, has (+2/0) at 0.40 eV; (0/−1) at 1.50 eV.", "At a charge of +2, one In atom nearby moves 1.0 Å away from the site, and then has 3 Se at 2.52 to 2.56 Å. At a charge of 0, one Ag atom nearby moves 1.1 Å towards the site, and then has 1 Ag at 2.76 Å, 3 Se at 2.87 to 3.01 Å, 1 In at 2.90 Å and 1 Al at 3.13 Å, while one other Ag atom moves 0.8 Å towards the site."]}, "run_times": {"this_property": ["Our DFT code, r²SCAN single point, 2 runs (8 atoms): 12 s (200 k-points) and 14 s (4×4×4 k-mesh) on 4 vCPUs.", "Our DFT code, r²SCAN single point with band energies, 3 runs (8 atoms): from 7 s (5×5×5 k-mesh, bands at 4 k-points) to 13 s (4×4×4 k-mesh, bands at 3 k-points) on 4 vCPUs, summing to 31 s.", "Our DFT code, HSE06 single point with band energies (8 atoms, 75 k-points, bands at 2 k-points): 43 s on 16 vCPUs (AMD EPYC).", "Our DFT code, r²SCAN DFPT Γ-point phonons, permittivity and Born charges with their ground state (8 atoms, 5×5×5 k-mesh, 8×8×8 k-mesh for the density and further k-points of its own for the field's response): 3.4 min on 4 vCPUs (AMD EPYC).", "pydefect, finite-size charge corrections, 22 runs: 2 to 5 s each on 4 vCPUs, summing to 55 s.", "Its runs, timed or not, include those on the perfect crystal, and the semilocal search for the defect's structures."]}}